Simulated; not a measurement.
{"formula": "CdIn2Se4", "space_group": "I-4", "property": "relaxed structure and formation energy", "method": {"name": "r²SCAN+rVV10", "program": "dft", "known_error": "On compounds with a large volume per atom in our tests, it missed measured formation enthalpies by 0.06 eV per atom and volumes by 1.7% on average. Its competing phases and elements may have used any of our builds. Put on one zero, their energies agreed within 0.13 meV per atom in nine of ten, but about one magnetic run in fifty ended in another state."}, "notes": ["A learned potential took the relaxation's first steps, and DFT finished it. No distortion of lower symmetry was looked for, except any that an order of spins or orbitals brings, so the crystal may be unstable against one.", "The hull is built from a list of measured and predicted phases of these elements, in the same method. Most of those were relaxed by a learned potential and then loosely by DFT, which in a few left the potential's cell as it was.", "A label such as In1 counts that element's sites, in the structure's order.", "The formation energy is relative to hcp Cd, fcc In and trigonal Se.", "The gap in r²SCAN+rVV10 is typically 20 to 30% too narrow, by our tests."], "structure": {"cell": {"a": 5.881, "c": 11.56}, "sites": [["Cd", "2a", 0, 0, 0], ["In", "2b", 0, 0, 0.5], ["In", "2c", 0, 0.5, 0.25], ["Se", "8g", 0.2245, 0.2673, 0.6377]], "relaxed_in": "r²SCAN+rVV10", "before_relaxation": {"source": "a calculated one from the Materials Project", "space_group": "I-4", "cell": {"a": 5.941, "c": 11.68}, "sites": [["Cd", "2a", 0, 0, 0], ["In", "2b", 0, 0, 0.5], ["In", "2c", 0, 0.5, 0.25], ["Se", "8g", 0.2281, 0.2628, 0.636]]}}, "values": {"formation_energy_eV_per_atom": -0.714, "energy_above_hull_meV_per_atom": 0, "cohesive_energy_eV_per_atom": 3.2, "band_gap_eV": 1.4, "gap_is_direct": true, "least_direct_gap_eV": 1.4, "density_g_per_cm3": 5.46, "volume_Å3_per_atom": 28.56, "magnetic_order": "none", "dimensions_of_bonding": 3, "is_polar": false, "nearest_neighbours_Å": {"In–Se": 2.6, "Cd–Se": 2.65}, "neighbours": {"Cd": "4 Se at 2.65 Å [CdSe₄ tetrahedron]", "In1": "4 Se at 2.60 Å [InSe₄ tetrahedron, angles 104 to 112°]", "In2": "4 Se at 2.60 Å [InSe₄ tetrahedron, angles 104 to 120°]", "Se": "2 In at 2.60 Å and 1 Cd at 2.65 Å"}, "lowest_mixture_of_other_formulas": [{"formula": "In2Se3", "space_group": "I4_1/amd", "share_of_atoms": 0.714, "formation_energy_eV_per_atom": -0.674, "structure_is_by_analogy": true}, {"formula": "CdSe", "space_group": "P6_3mc", "share_of_atoms": 0.286, "formation_energy_eV_per_atom": -0.726, "structure_is_from": "the Materials Project"}], "energy_above_that_mixture_meV_per_atom": -25}, "measured": ["Measured: band gap 1.3 eV (β, indirect, absorption edge).", "Measured: density 5.54 g/cm³ (β).", "Measured: smallest direct gap 1.49 eV (β, absorption edge)."], "notes_on_the_results": {"notes": ["Through its 4 Se, Cd shares corners with 8 In. Through its 4 Se, each In shares corners with 4 Cd and 4 In (In–Se–In 105°).", "Another structure of this formula, one from the Materials Project in space group I-42m, lies 2 meV per atom above the crystal, which counts as a tie, and has nearly the same volume.", "The relaxed crystal is itself among the listed phases, one from the Materials Project, and the Materials Project or the COD lists a sample in its space group.", "No moments survive from a start with parallel spins.", "The band gap is direct, at Γ."]}, "run_times": {"relaxation_and_ground_state": ["r²SCAN+rVV10 single point, 2 runs (7 atoms): 8 s (4×4×4 k-mesh, spin-polarised) and 9 s (200 k-points) on 4 vCPUs.", "r²SCAN+rVV10 relaxation (7 atoms, 4×4×4 k-mesh, 5 steps): 11 s on 4 vCPUs (Intel Xeon 6975P-C).", "r²SCAN+rVV10 single point with band energies, 2 runs (7 atoms, 4×4×4 k-mesh): 4 s (bands at 3 k-points) and 11 s (bands at 62 k-points) on 4 vCPUs (AMD EPYC 9R45).", "Together these used 2.9 vCPU-minutes."]}}